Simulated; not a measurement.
{"formula": "Cu2MgTiSe4", "space_group": "I-42m", "property": "Seebeck coefficient against doping and temperature", "of": {"carriers": "electrons"}, "method": {"name": "Boltzmann equation at a constant relaxation time, on r²SCAN's bands with spin–orbit coupling", "program": "The DFT code and BoltzTraP2 26.3.1", "known_error": "In our tests on 18 doped crystals with gaps under 1 eV in r²SCAN, it missed 76 measured coefficients by 24 μV/K in the median, and nine in ten by under 100."}, "notes": ["BoltzTraP2 interpolated the bands from 121 k-points that symmetry leaves distinct, and misses further points near the edges by about 1 meV.", "Each mass is that of one parabolic band with as many electrons and the same conductivity or Seebeck coefficient. Those are of the electrons alone, and count the undoped crystal's own among them.", "The values without an axis are for grains of all orientations side by side.", "While one sign of carrier conducts, the coefficient depends on how the relaxation time changes with energy, and not on its length. The second set of values has scattering in proportion to the density of states, which in doped crystals missed measurements by more, nearly always falling short, and sometimes had the wrong sign.", "The highest power factor is sought among the dopings of 10¹⁷ to 10²¹ per cm³ that give the coefficient the carriers' own sign, and leave the Fermi level within 0.5 eV of the gap.", "Doping only moves the Fermi level in the static crystal's bands, which is crude at 10²¹ per cm³. Phonon drag and polarons are left out, and whether the crystal can be so doped or so heated isn't calculated.", "The remaining notes are on the crystal's structure and ground state.", "r²SCAN puts Cu's and Ag's filled d levels too high, so such a compound's gap is typically 0.6 to 1.1 eV too narrow, and can close."], "caution": "Some of these results are doubtful; see the notes after them.", "structure": {"cell": {"a": 5.737, "c": 11.089}, "sites": [["Cu", "4d", 0, 0.5, 0.25], ["Mg", "2a", 0, 0, 0], ["Ti", "2b", 0, 0, 0.5], ["Se", "8i", 0.2377, 0.2377, 0.3691]], "relaxed_in": "r²SCAN", "starting_structure": "a calculated one from the Alexandria database"}, "values": {"net_doping_per_cm3": [1e+18, 1e+19, 1e+20, 1e+21], "seebeck_coefficient_microvolt_per_K": {"300 K": [-516, -323, -162, -59], "600 K": [-645, -453, -265, -114], "900 K": [-164, -467, -330, -156]}, "seebeck_coefficient_with_scattering_by_density_of_states_microvolt_per_K": {"300 K": [-421, -228, -72, -7], "600 K": [-541, -345, -161, -29], "900 K": [-393, -405, -228, -64]}, "seebeck_coefficient_by_axis_microvolt_per_K": {"a": {"300 K": [-530, -337, -176, -70], "600 K": [-662, -471, -282, -127], "900 K": [-106, -468, -343, -165]}, "c": {"300 K": [-503, -309, -148, -42], "600 K": [-625, -431, -243, -94], "900 K": [-267, -464, -310, -140]}}, "conductivity_over_relaxation_time_1e18_per_ohm_m_s": {"300 K": [0.028, 0.28, 2.5, 17], "600 K": [0.021, 0.21, 2.0, 14], "900 K": [0.067, 0.16, 1.4, 12]}, "conductivity_over_relaxation_time_by_axis_1e18_per_ohm_m_s": {"a": {"300 K": [0.02, 0.2, 1.9, 16], "600 K": [0.017, 0.17, 1.6, 14], "900 K": [0.064, 0.15, 1.3, 11]}, "c": {"300 K": [0.044, 0.43, 3.6, 20], "600 K": [0.028, 0.28, 2.6, 16], "900 K": [0.073, 0.2, 1.8, 13]}}, "undoped_seebeck_coefficient_microvolt_per_K": {"600 K": -166, "900 K": -49}, "undoped_seebeck_coefficient_with_scattering_by_density_of_states_microvolt_per_K": {"600 K": -607, "900 K": -355}, "undoped_seebeck_coefficient_by_axis_microvolt_per_K": {"a": {"600 K": -46, "900 K": 16}, "c": {"600 K": -353, "900 K": -170}}, "undoped_conductivity_over_relaxation_time_1e18_per_ohm_m_s": {"600 K": 0.0021, "900 K": 0.064}, "undoped_conductivity_over_relaxation_time_by_axis_1e18_per_ohm_m_s": {"a": {"600 K": 0.0019, "900 K": 0.062}, "c": {"600 K": 0.0025, "900 K": 0.067}}, "undoped_carriers_of_each_sign_per_cm3": {"600 K": 6.3e+16, "900 K": 2.4e+18}, "fermi_level_above_the_conduction_band_bottom_eV": {"300 K": [-0.09, -0.02, 0.05, 0.19], "600 K": [-0.25, -0.13, 0.0, 0.16], "900 K": [-0.37, -0.27, -0.09, 0.12]}, "conductivity_mass_in_electron_masses": {"300 K": [1.0, 1.0, 1.1, 1.6], "600 K": [1.4, 1.4, 1.4, 1.9], "900 K": [1.9, 1.9, 1.9, 2.4]}, "seebeck_mass_in_electron_masses": {"300 K": [1.2, 1.2, 1.5, 2.0], "600 K": [1.7, 1.7, 1.8, 2.1], "900 K": [2.0, 2.0, 2.0, 2.2]}, "highest_power_factor_over_relaxation_time_1e10_W_per_m_K2_s": {"300 K": 7.6, "600 K": 20, "900 K": 28}, "doping_at_that_power_factor_per_cm3": {"300 K": 3e+20, "600 K": 6e+20, "900 K": 8e+20}, "seebeck_coefficient_at_that_power_factor_microvolt_per_K": {"300 K": -104, "600 K": -144, "900 K": -169}, "gap_of_these_bands_eV": 0.86}, "ground_state": {"method": "r²SCAN", "program": "dft", "energy_above_hull_meV_per_atom": 73, "magnetic_order": "none"}, "notes_on_the_results": {"notes": ["The undoped crystal's own electrons and holes change the coefficient by 10 μV/K or more up to 10¹⁹ per cm³ at 900 K, and the second set's often at heavier doping and lower temperature too. Those values hang on the gap, and on giving electrons and holes the same relaxation time. r²SCAN usually makes a gap too narrow. HSE06 gives these bands a gap of 1.71 eV.", "The bands have a gap of 0.86 eV, against a gap of 0.87 eV without spin–orbit coupling.", "Within 0.3 eV of their bottom, the conduction bands have minima at the zone-boundary point k = (0, 0, 1) (one valley), at Γ (one valley, 0.06 eV higher) and at a point near k = (0.01, 0.01, 0.69) (2 valleys, 0.25 eV higher). Here k is in the reciprocal axes of the conventional cell. Valleys with a barrier of under 15 meV between them count as one.", "The undoped values hang on the gap, and the coefficient above all on the assumption that electrons and holes have the same relaxation time. At 600 K they hold only for a perfect crystal, since a real one's defects can outnumber so few carriers. At 300 K the gap is too wide for the sums to give them."]}, "run_times": {"this_property": ["r²SCAN+SOC single point with band energies, 3 runs (8 atoms, 5×5×5 k-mesh): from 14 s (bands at 25 k-points) to 33 s (bands at 97 k-points) on 16 vCPUs (Intel Xeon), summing to 70 s.", "BoltzTraP2, band interpolation and Boltzmann transport (8 atoms, 22 bands, 121 irreducible k-points): 12 s on 4 vCPUs (AMD EPYC).", "BoltzTraP2, band interpolation and search for valleys (8 atoms, 22 bands, 121 irreducible k-points): 2 s on 4 vCPUs (AMD EPYC).", "Together these used 20 vCPU-minutes."]}}